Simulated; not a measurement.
{"formula": "GaRhO3", "space_group": "R-3", "property": "lattice thermal conductivity", "of": {"temperature_K": 300}, "method": {"name": "the phonons' Boltzmann equation with three-phonon, four-phonon and isotope scattering, and wave-like tunnelling between branches, on forces from r²SCAN", "program": "The DFT code, phono3py 4.13 and FourPhonon 1.3, with our own scripts for the force constants", "known_error": "In our test of r²SCAN near 300 K on 44 crystals that are bonded in three dimensions, it lay typically 13% above single crystals' measured values and 50% above polycrystals', and one in ten was off by a factor of 2."}, "notes": ["The conductivity is a mean over directions, for the perfect lattice as it is at 0 K, whether or not that survives to this temperature.", "The force constants were fitted to the forces in 142 randomly displaced supercells, with Born charges found by perturbation theory with r²SCAN.", "The strongest bonds set the cubic forces' share, which says little of a loosely held atom.", "The carriers' medians are weighted by the heat that each mode carries, and that of the free path needn't be the product of the other two. These medians follow whichever modes still carry the heat, so more scattering can raise them.", "Branches are counted from the lowest at each wavevector.", "The phonons' mesh has 1,089 wavevectors, and a listed mode's share of the heat is that of all its equivalent wavevectors together. The modes nearest Γ also stand for the longer waves that the mesh misses, so their shares, and those of the lowest frequencies, depend on the mesh.", "Tunnelling between branches is in the conductivity, and is left out of the shares of the heat and of the medians.", "The crystal is taken as perfectly ordered, and any mixing of its elements on one kind of site, as in a solid solution, would usually lower the conductivity, and greatly if their masses differ widely.", "Wavevectors q are in the reciprocal axes of the conventional cell.", "The remaining notes are on the crystal's structure and ground state.", "In our tests on compounds of Rh, Ir, Pd, Pt or Au with oxygen or a halogen, the gap in r²SCAN was typically 30 to 50% narrower than HSE06's, which may itself be too wide."], "structure": {"cell": {"a": 5.081, "c": 13.67}, "sites": [["Ga", "6c", 0, 0, 0.1418], ["Rh", "6c", 0, 0, 0.345], ["O", "18f", 0.0027, 0.3031, 0.7531]], "relaxed_in": "r²SCAN", "starting_structure": "a calculated one from the Alexandria database"}, "values": {"conductivity_W_per_m_K": 19, "conductivity_by_axis_W_per_m_K": {"a": 20, "b": 20, "c": 18}, "isotopically_pure_conductivity_W_per_m_K": 19, "conductivity_in_100_nm_grains_W_per_m_K": 9.9, "conductivity_by_axis_within_one_100_nm_grain_W_per_m_K": {"a": 10, "b": 10, "c": 8.9}, "frequency_below_which_heat_is_carried_in_100_nm_grains_cm-1": {"50%": 112, "90%": 236}, "percent_of_heat_by_the_lowest_three_branches_in_100_nm_grains": 74, "lattice_thermal_diffusivity_mm2_per_s": 6.4, "isochoric_heat_capacity_MJ_per_m3_K": 2.99, "heat_carriers": {"median_free_path_nm": 88, "median_speed_km_per_s": 4.0, "median_lifetime_ps": 21, "percent_of_heat_capacity_that_carries_half_the_heat": 0.73}, "frequency_below_which_heat_is_carried_cm-1": {"50%": 79, "90%": 190}, "percent_of_heat_by_frequency_cm-1": {"0 to 50": 26, "50 to 75": 18, "75 to 100": 20, "100 to 125": 13, "125 to 150": 7, "150 to 175": 4, "175 to 200": 3, "200 to 225": 3, "225 to 250": 2, "over 250": 4}, "percent_of_heat_by_branch": {"1": 23, "2": 33, "3": 31, "4": 2, "5": 2, "6": 2, "7 to 30": 8}, "modes_that_carry_the_most_heat": [{"branch": 3, "at": "q = (1/11, 0, 0)", "equivalent_wavevectors": 6, "frequency_cm-1": 50, "speed_km_per_s": 7.2, "lifetime_ps": 97, "percent_of_heat": 9.5}, {"branch": 3, "at": "q = (0, 0, 1/3)", "equivalent_wavevectors": 2, "frequency_cm-1": 54, "speed_km_per_s": 6.5, "lifetime_ps": 130, "percent_of_heat": 4.6}, {"branch": 2, "at": "q = (1/11, 0, 0)", "equivalent_wavevectors": 6, "frequency_cm-1": 32, "speed_km_per_s": 4.5, "lifetime_ps": 100, "percent_of_heat": 4.0}, {"branch": 2, "at": "q = (0, 1/11, 1/3)", "equivalent_wavevectors": 6, "frequency_cm-1": 42, "speed_km_per_s": 4.7, "lifetime_ps": 76, "percent_of_heat": 3.2}, {"branch": 3, "at": "q = (1/11, 1/11, 0)", "equivalent_wavevectors": 6, "frequency_cm-1": 87, "speed_km_per_s": 7.2, "lifetime_ps": 32, "percent_of_heat": 2.5}, {"branch": 3, "at": "q = (1/11, 0, 1/3)", "equivalent_wavevectors": 6, "frequency_cm-1": 76, "speed_km_per_s": 7.0, "lifetime_ps": 22, "percent_of_heat": 2.1}, {"branch": 1, "at": "q = (1/11, 1/11, 1/3)", "equivalent_wavevectors": 6, "frequency_cm-1": 55, "speed_km_per_s": 4.1, "lifetime_ps": 70, "percent_of_heat": 1.8}, {"branch": 3, "at": "q = (0, 1/11, 1/3)", "equivalent_wavevectors": 6, "frequency_cm-1": 75, "speed_km_per_s": 7.0, "lifetime_ps": 17, "percent_of_heat": 1.6}], "heat_capacity_weighted_anharmonic_linewidth_percent_of_frequency": 1.3, "cubic_forces_at_classical_thermal_displacements_percent_of_harmonic": 13, "four_phonon_percent_of_heat_carrying_phonons_scattering": 4, "tunnelling_percent_of_conductivity": 2}, "ground_state": {"method": "r²SCAN", "program": "dft", "energy_above_hull_meV_per_atom": 70, "magnetic_order": "none"}, "notes_on_the_results": {"notes": ["The conductivity would be 5% higher without four-phonon scattering, and unchanged in the relaxation-time approximation.", "Our own correction for the longest sound waves, which phono3py's mesh samples poorly, gives 14% of the conductivity.", "The grains' walls are taken to scatter every phonon. The conductivity in grains includes 0.31 W/(m K) of tunnelling, which was calculated again with the walls' scattering added to the modes' widths. The values by axis within one grain include tunnelling.", "By the fitted force constants, the lowest optical mode at Γ is 173 cm⁻¹, moving the atoms mostly along c, with 90% of its kinetic energy on Ga; and the lowest mode of the waves that double the cell, at q = (0, 0, 3/2), is 114 cm⁻¹, moving the atoms mostly perpendicular to c, with 72% of its kinetic energy on Rh, 18% on O and 10% on Ga. A mode can be low because its atoms are heavy, so these shares needn't show which atom is held most loosely.", "A separate calculation of its harmonic spectrum, by frozen waves, found no imaginary mode at its own wavevectors.", "The remaining notes are on the crystal's structure and ground state.", "The crystal lies 70 meV per atom above another structure of this formula, one from our own calculations in space group P6_3/mmc."]}, "run_times": {"this_property": ["Drawing of randomly displaced supercells: 2 s on 4 vCPUs (AMD EPYC).", "r²SCAN single point, 76 runs: from 4 s (50 atoms, 12 k-points) to 27 s (50 atoms, 3×3×3 k-mesh) on 16 vCPUs, summing to 14 min.", "r²SCAN single point, 70 runs: from 20 s (30 atoms, 18 k-points) to 46 s (40 atoms, 16 k-points) on 4 vCPUs (Intel Xeon), summing to 34 min.", "r²SCAN DFPT permittivity and Born charges with their ground state (10 atoms, 162 k-points, further k-points of its own for the field's response): 16 s on 16 vCPUs (Intel Xeon).", "phono3py and FourPhonon, phonon Boltzmann transport with three-phonon scattering and randomly sampled four-phonon processes, after a fit of force constants to given forces (10 atoms, 1,089 three-phonon q-points): 3.7 min on 16 vCPUs (Intel Xeon).", "Together these used 7.2 vCPU-hours."]}}